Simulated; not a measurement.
{"formula": "CuScF5", "space_group": "C2/c", "property": "altermagnetism and spin splitting", "method": {"name": "r²SCAN+U (U = 3 eV on Cu)", "program": "dft", "known_error": "Its classing of a given order agreed with a second analysis for all 137 antiferromagnets in our tests, and r²SCAN overstated the largest splitting by 40% in the one metal that we set against photoemission (Yang et al., arXiv:2405.12575)."}, "notes": ["These values belong to the calculated collinear order, which may well not be the real one, and another order would have others.", "The remaining notes are on the crystal's structure and ground state.", "In our tests on five chlorides and bromides, the gap in r²SCAN with a U was up to 1.5 eV too narrow. We have tested no fluoride, whose gap may be several eV too narrow.", "r²SCAN+U can choose the wrong magnetic order, or give one to a crystal that really has none."], "caution": "Some of these results are doubtful; see the notes after them.", "structure": {"cell": {"a": 8.271, "b": 6.876, "c": 6.804, "beta": 111.9}, "sites": [["Cu", "4a", 0, 0, 0], ["Sc", "4e", 0, 0.4458, 0.25], ["F", "4e", 0, 0.1321, 0.25], ["F", "8f", 0.0148, 0.3317, 0.9582], ["F", "8f", 0.2405, 0.0474, 0.6347]], "relaxed_in": "r²SCAN+U (U = 3 eV on Cu)", "starting_structure": "a calculated one from the Alexandria database"}, "values": {"is_altermagnet": true, "largest_spin_moment_within_a_sphere_μB": 0.81, "wave_type": "d", "mean_splitting_in_the_top_1_eV_of_filled_states_eV": 0.012, "mean_splitting_in_the_bottom_1_eV_of_empty_states_eV": 0.004, "largest_splitting_in_those_filled_states_eV": 0.081, "is_clearly_below_other_sorts_of_order": false, "best_other_order_less_best_altermagnet_meV_per_magnetic_atom": 0.0}, "ground_state": {"method": "r²SCAN+U", "program": "dft", "energy_above_hull_meV_per_atom": 31, "magnetic_order": "antiferromagnetic"}, "notes_on_the_results": {"notes": ["In the calculated order, spins are opposed in all of the Cu–Cu pairs at 3.40 Å. The real crystal's pattern can be another.", "It is an altermagnet, of d-wave type. No translation or inversion takes one spin's atoms to the other's, but a twofold rotation does. So the two spins' bands are split, with a sign that changes across two surfaces through Γ. Of the orders that were searched, the best that isn't an altermagnet lies within 0.5 meV per Cu of it, which is too close to rank. That compares the best order of each sort on the structure and k-points of the search's rougher runs, and so leaves out what each gains by relaxing. An order that alternates from cell to cell is no altermagnet. For each of the 5 distinct ways to double the cell, the one that is most like this order was also run, with no atom moved from this order's own relaxed structure. The lowest of those, which alternates across the (100) planes, lies within 0.5 meV per Cu of it, which is too close to rank. The energy that is given for the best other order counts the lowest of the doubled cells too.", "The splittings leave out spin–orbit coupling, and are between each band and the same band of the other spin at its k-point. A mean splitting is over a mesh of 1,009 k-points that is skewed to keep off the planes where symmetry allows no splitting. The largest splitting found in the top 1 eV of the filled states is 0.081 eV, between −1.02 and −0.94 eV from the valence top, at a point near k = (0.63, 0.11, −0.69). Bands are paired in order of energy, which understates a splitting where they cross. Here k is in the reciprocal axes of the conventional cell."]}, "run_times": {"this_property": ["r²SCAN+U single point with band energies, 2 runs (14 atoms, 243 k-points, bands at 252 k-points, spin-polarised): 34 to 40 s each on 16 vCPUs.", "r²SCAN+U single point, 6 runs (spin-polarised): from 22 s (14 atoms, 144 k-points) to 45 s (28 atoms, 72 k-points) on 16 vCPUs, summing to 3.1 min.", "Together these used 69 vCPU-minutes."]}}